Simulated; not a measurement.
{"formula": "CuI", "space_group": "P4/nmm", "property": "electric field gradients and quadrupole couplings", "method": {"name": "r²SCAN+rVV10", "program": "dft", "known_error": "In our tests on 74 crystals, 83 quadrupole couplings of various elements lay typically 10% from the measured ones, and within 25% four times in five, though small ones can be far off."}, "notes": ["The gradients are for atoms at rest. Vzz is the tensor's principal value of largest size. A coupling is the size of eQVzz/h, for the isotope's tabulated quadrupole moment Q (Stone, IAEA, INDC(NDS)-0833, 2021).", "Spin–orbit coupling is left out, which can move the gradients at and beside I. In our tests it moved some heavy elements' by next to nothing, and Bi's in Bi₂Se₃ by over half.", "The remaining notes are on the crystal's structure and ground state.", "r²SCAN binds monovalent Cu in halides too weakly against divalent Cu and the metal, by 0.3 to 0.5 eV for each Cu atom in our tests against measurement. So it makes the real CuCl, CuBr and CuI unstable, and halides with less Cu too stable.", "r²SCAN+rVV10 puts Cu's and Ag's filled d levels too high, so such a compound's gap is typically 1 to 2 eV too narrow, and can close.", "With spin–orbit coupling a gap in r²SCAN+rVV10 is usually too narrow, so it needn't be nearer the real one than the gap without."], "caution": "The crystal's structure or ground state is in some doubt; see the notes after the results.", "values": {"sites": {"Cu": {"Vzz_1e21_V_per_m2": -0.83, "asymmetry": 0.0, "Vzz_axis": "along c", "isotope": "63Cu", "quadrupole_coupling_size_MHz": 4.44, "highest_NQR_line_MHz": 2.22}, "I": {"Vzz_1e21_V_per_m2": 13.9, "asymmetry": 0.0, "isotope": "127I", "quadrupole_coupling_size_MHz": 230, "highest_NQR_line_MHz": 69.1}}}, "structure": {"origin_choice": 2, "cell": {"a": 4.055, "c": 6.353}, "sites": [["Cu", "2a", 0.75, 0.25, 0], ["I", "2c", 0.25, 0.25, 0.2665]], "relaxed_in": "r²SCAN+rVV10", "starting_structure": "a calculated one from the Materials Project"}, "ground_state": {"method": "r²SCAN+rVV10", "program": "dft", "energy_above_hull_meV_per_atom": 27, "magnetic_order": "none"}, "notes_on_the_results": {"notes": ["By Löwdin's projections, Cu's d orbitals hold 9.90 electrons, and dxy + dx²−y² − (dxz + dyz)/2 − dz² is +0.01, with z along the axis of Vzz. These counts move charge from anions to cations, so they compare only between sites with like neighbours, and to about 0.03 electron. A positive imbalance makes Vzz more positive, but uneven p orbitals, which aren't counted, often outweigh it.", "The remaining notes are on the crystal's structure and ground state.", "Another structure of this formula, one from the Materials Project in space group P3m1, lies 13 meV per atom below the crystal."]}, "run_times": {"this_property": ["r²SCAN+rVV10 single point with electric field gradients (4 atoms, 384 k-points): 9 s on 4 vCPUs (Intel Xeon).", "r²SCAN+rVV10 single point (4 atoms, 384 k-points): 9 s on 4 vCPUs (Intel Xeon).", "Together these used 72 vCPU-seconds."]}}